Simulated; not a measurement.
{"material": "In(101) on C(110) (diamond structure)", "family": "metal films on covalent crystals", "design": {"metal": "In(101)", "substrate": "diamond(110)"}, "interface": "In(101) on C(110) (diamond structure)", "metal_structure": "body-centred tetragonal", "model": "A clean film on a clean face, at 0 K. It is strained to a common cell with at least six of its atoms to a layer, and never to a smaller one or a multiple of that, even where the two lattices match, so it usually meets the face at many different sites. The work of adhesion is the work to part them, or twice the metal's surface energy if that is less. The contact angle follows from it by the Young–Dupré equation.", "method": "r²SCAN+rVV10 with PAW at 450 eV, in the DFT code. The learned potential PET-MAD searched for the face's reconstruction and the film's placing, and DFT relaxed the lowest that it found, with the ceramic's lower half held and the film's outer layers rigid. There is no dipole correction. Each material's crystal and surface energy, and an insulator's band edges, were calculated once beforehand, and aren't among this design's timed runs.", "check_against_measurements": {"summary": "This method failed its check. The work of adhesion was compared with published wetting, mostly read at second hand. Nearly all is of liquid drops, whose works were divided by 0.78, the median ratio of the liquids' measured tensions to the calculated surface energies. On 27 pairs, changes were 0.65 J/m² off, where 0.45 was allowed and predicting none gives 0.61, and the values were 0.7 J/m² too high on average, perhaps because the measured faces were oxidised. Changes of metal on one crystal were 0.44 off, against 0.70, and changes of crystal 0.92, against 0.36. The angle was not scored, and the height and the barrier are unchecked. Only six of the listed crystals were compared, and no film of Sb, Bi or a compound.", "properties": {}}, "caution": "Some of these results are doubtful; see the notes after them.", "work_of_adhesion_J_per_m2": 1.03, "work_to_part_J_per_m2": 2.54, "work_to_part_before_sides_relax_J_per_m2": 3.55, "work_to_part_by_PET_MAD_J_per_m2": 1.86, "given_back_as_sides_relax_J_per_m2": {"film": 0.27, "ceramic": 0.74}, "contact_angle_degrees": 0, "metal_surface_energy_J_per_m2": 0.52, "ceramic_surface_energy_mean_of_both_faces_J_per_m2": 5.98, "first_layer_above_highest_ceramic_atom_angstrom": 1.95, "first_layer_to_nearest_ceramic_atom": {"In–C": {"least_angstrom": 2.27, "mean_angstrom": 2.49, "film_atoms": 9, "film_atoms_near_the_least": 8, "near_means_within_angstrom": 0.35}}, "in_the_top_angstrom_of_a_cell_of_the_bare_face": "4 C", "area_angstrom2": 89.5, "film_principal_strains": [0.062, -0.014], "angle_as_laid_between_film_shortest_in_plane_bond_and_face_shortest_repeat_degrees": 10.0, "k_mesh": [3, 3, 1], "electron_barrier_with_HSE06_edges_eV": 4.0, "ceramic_HSE06_gap_on_its_mesh_eV": 5.34, "barrier_range_over_the_middle_atoms_eV": 0.18, "barrier_definition": "The bulk's HSE06 conduction edge, lined up on the electrostatic potential at the slab's middle atoms, less the slab's r²SCAN+rVV10 Fermi level. The range is the span of those atoms' line-ups. That span is between single sites of a thin, relaxed slab, and isn't the mean's error. In 173 test designs the innermost atoms alone moved the mean by at most about 0.25 eV.", "bulk_HSE06_and_r2SCAN_edges_seconds_on_16_CPUs": 7, "structure_relaxed_by_PET_MAD": {"cell_angstrom": [[5.032, 7.116, 0.0], [-10.064, 3.558, 0.0], [0.0, 0.0, 28.311]], "elements": ["C", "C", "C", "C", "C", "C", "C", "C", "C", "C", "C", "C", "C", "C", "C", "C", "C", "C", "C", "C", "C", "C", "C", "C", "C", "C", "C", "C", "C", "C", "C", "C", "C", "C", "C", "C", "C", "C", "C", "C", "C", "C", "C", "C", "C", "C", "C", "C", "C", "C", "C", "C", "C", "C", "C", "C", "C", "C", "C", "C", "C", "C", "C", "C", "C", "C", "C", "C", "C", "C", "C", "C", "C", "C", "C", "C", "C", "C", "C", "C", "C", "C", "C", "C", "C", "C", "C", "C", "C", "C", "C", "C", "C", "C", "C", "C", "C", "C", "C", "C", "C", "C", "C", "C", "C", "C", "C", "C", "C", "C", "C", "C", "C", "C", "C", "C", "C", "C", "C", "C", "C", "C", "C", "C", "C", "C", "C", "C", "C", "C", "C", "C", "C", "C", "C", "C", "C", "C", "C", "C", "In", "In", "In", "In", "In", "In", "In", "In", "In", "In", "In", "In", "In", "In", "In", "In", "In", "In", "In", "In", "In", "In", "In", "In", "In", "In", "In", "In", "In", "In", "In", "In", "In", "In", "In", "In"], "positions_angstrom": [[-1.258, 6.333, 5.503], [-6.29, 2.775, 5.503], [-6.29, 6.333, 5.503], [3.774, 6.333, 5.503], [-1.258, 2.775, 5.503], [-3.774, 6.333, 5.503], [-3.774, 9.891, 5.503], [1.258, 2.775, 5.503], [1.258, 6.333, 5.503], [-3.774, 2.775, 5.503], [-2.516, 3.453, 5.5], [-2.516, 7.011, 5.5], [-7.547, 3.453, 5.5], [-7.547, 7.011, 5.5], [2.516, 7.011, 5.5], [-5.032, 3.453, 5.5], [-5.032, 7.011, 5.5], [-5.032, 10.569, 5.5], [0.0, 3.453, 5.5], [0.0, 7.011, 5.5], [-5.032, 4.481, 6.558], [-5.032, 8.039, 6.558], [0.0, 0.923, 6.558], [0.0, 4.481, 6.558], [0.0, 8.039, 6.558], [-2.516, 4.481, 6.558], [-2.516, 8.039, 6.558], [-7.548, 4.481, 6.558], [2.516, 4.481, 6.558], [-2.516, 0.923, 6.558], [-1.258, 5.303, 6.558], [-1.258, 8.861, 6.558], [-6.29, 5.303, 6.558], [-6.29, 8.861, 6.558], [-1.258, 1.745, 6.558], [-3.774, 5.303, 6.558], [-3.774, 8.861, 6.558], [-8.805, 5.303, 6.558], [1.258, 5.303, 6.558], [-3.774, 1.745, 6.558], [-1.258, 6.23, 7.852], [-6.29, 2.672, 7.852], [-6.29, 6.23, 7.852], [3.774, 6.23, 7.852], [-1.258, 2.672, 7.852], [-3.774, 6.23, 7.852], [-3.774, 9.788, 7.852], [1.258, 2.672, 7.852], [1.258, 6.23, 7.852], [-3.774, 2.672, 7.852], [-2.516, 3.555, 7.852], [-2.516, 7.113, 7.852], [-7.548, 3.555, 7.852], [-7.548, 7.113, 7.852], [2.516, 7.113, 7.852], [-5.032, 3.555, 7.852], [-5.032, 7.113, 7.852], [-5.032, 10.671, 7.852], [0.0, 3.555, 7.852], [0.0, 7.113, 7.852], [-5.032, 4.448, 9.108], [-5.032, 8.006, 9.108], [-0.0, 0.89, 9.108], [-0.0, 4.448, 9.108], [-0.0, 8.006, 9.108], [-2.516, 4.448, 9.108], [-2.516, 8.006, 9.108], [-7.548, 4.448, 9.108], [2.516, 4.448, 9.108], [-2.516, 0.89, 9.108], [-3.774, 5.337, 9.108], [-3.774, 8.895, 9.108], [1.258, 1.779, 9.108], [1.258, 5.337, 9.108], [-3.774, 1.779, 9.108], [-1.258, 5.337, 9.108], [-1.258, 8.895, 9.108], [-6.29, 5.337, 9.108], [3.774, 5.337, 9.108], [-1.258, 1.779, 9.108], [-1.26, 6.227, 10.363], [-6.29, 2.668, 10.37], [-6.29, 6.227, 10.381], [3.774, 6.228, 10.373], [-1.256, 2.671, 10.367], [-3.776, 6.228, 10.368], [-3.772, 9.786, 10.373], [1.26, 2.668, 10.377], [1.259, 6.228, 10.366], [-3.776, 2.671, 10.364], [-2.517, 3.556, 10.364], [-2.518, 7.114, 10.371], [-7.547, 3.559, 10.38], [-7.548, 7.116, 10.376], [2.517, 7.116, 10.361], [-5.034, 3.557, 10.371], [-5.035, 7.117, 10.374], [-5.03, 10.675, 10.374], [0.002, 3.558, 10.367], [0.0, 7.112, 10.362], [-5.028, 4.455, 11.653], [-5.032, 8.03, 11.645], [-0.001, 0.899, 11.645], [-0.005, 4.465, 11.626], [0.002, 8.011, 11.621], [-2.516, 4.463, 11.623], [-2.515, 8.011, 11.646], [-7.547, 4.457, 11.676], [2.511, 4.468, 11.647], [-2.518, 0.91, 11.61], [-3.772, 5.324, 11.625], [-3.772, 8.887, 11.638], [-8.807, 5.33, 11.657], [1.254, 5.332, 11.639], [-3.775, 1.762, 11.616], [-1.263, 5.324, 11.62], [-1.252, 8.871, 11.628], [-6.288, 5.315, 11.676], [-6.293, 8.895, 11.655], [-1.26, 1.768, 11.633], [-1.256, 6.25, 12.833], [-6.269, 2.687, 12.835], [-6.289, 6.313, 12.846], [3.759, 6.301, 12.871], [-1.267, 2.719, 12.843], [-3.772, 6.254, 12.848], [-3.777, 9.812, 12.868], [1.246, 2.731, 12.881], [1.257, 6.291, 12.853], [-3.762, 2.694, 12.832], [-2.522, 3.518, 12.83], [-2.511, 7.057, 12.869], [-7.536, 3.48, 12.878], [-7.554, 7.074, 12.869], [2.508, 7.116, 12.822], [-5.014, 3.485, 12.853], [-5.023, 7.065, 12.846], [-5.032, 10.632, 12.883], [-0.016, 3.53, 12.845], [-0.009, 7.069, 12.84], [-2.729, 1.486, 14.602], [-0.876, 8.204, 14.624], [-3.682, 4.749, 14.592], [-6.758, 3.862, 15.043], [-3.964, 8.382, 14.622], [-6.232, 6.55, 15.293], [-9.702, 5.008, 14.601], [-7.547, 8.868, 14.606], [-0.541, 4.879, 14.616], [0.768, 7.67, 17.293], [-1.898, 5.652, 17.257], [-4.58, 3.668, 17.45], [-2.498, 8.848, 17.4], [-5.027, 6.839, 17.823], [-8.413, 4.907, 17.493], [-5.991, 9.932, 17.327], [-8.775, 8.071, 17.398], [-1.437, 2.459, 17.248], [2.874, 7.875, 20.112], [0.078, 5.898, 20.112], [-2.718, 3.921, 20.112], [-0.481, 9.061, 20.112], [-3.277, 7.084, 20.112], [-6.072, 5.107, 20.112], [-3.836, 10.247, 20.112], [-6.631, 8.27, 20.112], [-9.427, 6.293, 20.112], [-3.662, 2.182, 22.811], [-1.426, 7.322, 22.811], [-4.221, 5.345, 22.811], [-7.017, 3.368, 22.811], [-4.78, 8.508, 22.811], [-7.576, 6.531, 22.811], [-10.371, 4.554, 22.811], [1.929, 6.136, 22.811], [-0.867, 4.159, 22.811]]}, "structure_relaxed_by_DFT": {"cell_angstrom": [[5.032, 7.116, 0.0], [-10.064, 3.558, 0.0], [0.0, 0.0, 28.311]], "elements": ["C", "C", "C", "C", "C", "C", "C", "C", "C", "C", "C", "C", "C", "C", "C", "C", "C", "C", "C", "C", "C", "C", "C", "C", "C", "C", "C", "C", "C", "C", "C", "C", "C", "C", "C", "C", "C", "C", "C", "C", "C", "C", "C", "C", "C", "C", "C", "C", "C", "C", "C", "C", "C", "C", "C", "C", "C", "C", "C", "C", "C", "C", "C", "C", "C", "C", "C", "C", "C", "C", "C", "C", "C", "C", "C", "C", "C", "C", "C", "C", "C", "C", "C", "C", "C", "C", "C", "C", "C", "C", "C", "C", "C", "C", "C", "C", "C", "C", "C", "C", "C", "C", "C", "C", "C", "C", "C", "C", "C", "C", "C", "C", "C", "C", "C", "C", "C", "C", "C", "C", "C", "C", "C", "C", "C", "C", "C", "C", "C", "C", "C", "C", "C", "C", "C", "C", "C", "C", "C", "C", "In", "In", "In", "In", "In", "In", "In", "In", "In", "In", "In", "In", "In", "In", "In", "In", "In", "In", "In", "In", "In", "In", "In", "In", "In", "In", "In", "In", "In", "In", "In", "In", "In", "In", "In", "In"], "positions_angstrom": [[-1.258, 6.333, 5.503], [-6.29, 2.775, 5.503], [-6.29, 6.333, 5.503], [3.774, 6.333, 5.503], [-1.258, 2.775, 5.503], [-3.774, 6.333, 5.503], [-3.774, 9.891, 5.503], [1.258, 2.775, 5.503], [1.258, 6.333, 5.503], [-3.774, 2.775, 5.503], [-2.516, 3.453, 5.5], [-2.516, 7.011, 5.5], [-7.547, 3.453, 5.5], [-7.547, 7.011, 5.5], [2.516, 7.011, 5.5], [-5.032, 3.453, 5.5], [-5.032, 7.011, 5.5], [-5.032, 10.569, 5.5], [0.0, 3.453, 5.5], [0.0, 7.011, 5.5], [-5.032, 4.481, 6.558], [-5.032, 8.039, 6.558], [0.0, 0.923, 6.558], [0.0, 4.481, 6.558], [0.0, 8.039, 6.558], [-2.516, 4.481, 6.558], [-2.516, 8.039, 6.558], [-7.548, 4.481, 6.558], [2.516, 4.481, 6.558], [-2.516, 0.923, 6.558], [-1.258, 5.303, 6.558], [-1.258, 8.861, 6.558], [-6.29, 5.303, 6.558], [-6.29, 8.861, 6.558], [-1.258, 1.745, 6.558], [-3.774, 5.303, 6.558], [-3.774, 8.861, 6.558], [-8.805, 5.303, 6.558], [1.258, 5.303, 6.558], [-3.774, 1.745, 6.558], [-1.258, 6.23, 7.852], [-6.29, 2.672, 7.852], [-6.29, 6.23, 7.852], [3.774, 6.23, 7.852], [-1.258, 2.672, 7.852], [-3.774, 6.23, 7.852], [-3.774, 9.788, 7.852], [1.258, 2.672, 7.852], [1.258, 6.23, 7.852], [-3.774, 2.672, 7.852], [-2.516, 3.555, 7.852], [-2.516, 7.113, 7.852], [-7.548, 3.555, 7.852], [-7.548, 7.113, 7.852], [2.516, 7.113, 7.852], [-5.032, 3.555, 7.852], [-5.032, 7.113, 7.852], [-5.032, 10.671, 7.852], [0.0, 3.555, 7.852], [0.0, 7.113, 7.852], [-5.032, 4.448, 9.108], [-5.032, 8.006, 9.108], [0.0, 0.89, 9.108], [0.0, 4.448, 9.108], [0.0, 8.006, 9.108], [-2.516, 4.448, 9.108], [-2.516, 8.006, 9.108], [-7.548, 4.448, 9.108], [2.516, 4.448, 9.108], [-2.516, 0.89, 9.108], [-3.774, 5.337, 9.108], [-3.774, 8.895, 9.108], [1.258, 1.779, 9.108], [1.258, 5.337, 9.108], [-3.774, 1.779, 9.108], [-1.258, 5.337, 9.108], [-1.258, 8.895, 9.108], [-6.29, 5.337, 9.108], [3.774, 5.337, 9.108], [-1.258, 1.779, 9.108], [-1.258, 6.232, 10.362], [-6.29, 2.673, 10.37], [-6.289, 6.229, 10.375], [3.776, 6.228, 10.371], [-1.257, 2.673, 10.364], [-3.774, 6.232, 10.368], [-3.772, 9.787, 10.374], [1.26, 2.67, 10.372], [1.259, 6.23, 10.365], [-3.775, 2.674, 10.363], [-2.516, 3.553, 10.363], [-2.516, 7.114, 10.37], [-7.548, 3.556, 10.376], [-7.547, 7.112, 10.372], [2.518, 7.11, 10.364], [-5.033, 3.556, 10.37], [-5.032, 7.114, 10.374], [-5.031, 10.669, 10.371], [0.002, 3.553, 10.364], [0.001, 7.111, 10.363], [-5.027, 4.462, 11.645], [-5.031, 8.014, 11.647], [-0.002, 0.9, 11.633], [-0.002, 4.464, 11.614], [0.004, 8.018, 11.624], [-2.513, 4.465, 11.62], [-2.51, 8.016, 11.644], [-7.546, 4.459, 11.653], [2.512, 4.458, 11.637], [-2.517, 0.907, 11.614], [-3.768, 5.325, 11.627], [-3.77, 8.883, 11.644], [-8.808, 5.327, 11.648], [1.255, 5.325, 11.633], [-3.772, 1.76, 11.615], [-1.257, 5.32, 11.612], [-1.252, 8.882, 11.628], [-6.288, 5.33, 11.649], [-6.292, 8.882, 11.648], [-1.26, 1.764, 11.629], [-1.247, 6.256, 12.818], [-6.274, 2.706, 12.849], [-6.293, 6.28, 12.873], [3.764, 6.293, 12.848], [-1.263, 2.726, 12.822], [-3.76, 6.26, 12.844], [-3.774, 9.836, 12.861], [1.241, 2.733, 12.858], [1.256, 6.284, 12.835], [-3.761, 2.703, 12.815], [-2.516, 3.509, 12.816], [-2.501, 7.051, 12.852], [-7.536, 3.499, 12.866], [-7.557, 7.076, 12.863], [2.507, 7.084, 12.822], [-5.015, 3.492, 12.844], [-5.022, 7.058, 12.866], [-5.037, 10.631, 12.851], [-0.014, 3.528, 12.822], [0.002, 7.064, 12.825], [-2.945, 1.421, 14.57], [-1.133, 8.288, 14.537], [-3.726, 4.756, 14.571], [-7.71, 2.609, 16.846], [-4.288, 8.401, 14.565], [-6.809, 4.875, 14.614], [-9.911, 5.01, 14.551], [-7.477, 8.619, 14.548], [-0.591, 4.891, 14.568], [-0.272, 7.646, 17.373], [-2.773, 5.87, 17.25], [-5.208, 4.033, 17.494], [-5.06, 7.975, 17.468], [-7.507, 6.216, 17.268], [-10.115, 4.395, 17.414], [-7.636, 9.679, 17.273], [-10.166, 7.763, 17.367], [-2.692, 2.32, 17.342], [2.176, 7.779, 20.064], [-0.619, 5.802, 20.064], [-3.415, 3.826, 20.064], [-1.178, 8.965, 20.064], [-3.974, 6.988, 20.064], [-6.77, 5.012, 20.064], [-4.533, 10.151, 20.064], [-7.329, 8.174, 20.064], [-10.124, 6.198, 20.064], [-4.36, 2.087, 22.764], [-2.123, 7.226, 22.764], [-4.919, 5.25, 22.764], [-7.714, 3.273, 22.764], [-5.478, 8.412, 22.764], [-8.273, 6.436, 22.764], [-11.069, 4.459, 22.764], [1.231, 6.04, 22.764], [-1.564, 4.064, 22.764]]}, "work_of_adhesion_is_capped": "The calculated work to part is larger than the metal's own work of cohesion, so the work of adhesion is the latter. The work to part is the interface's, and a margin of under about 0.1 J/m² doesn't settle which would break first.", "notes_on_the_results": {"warnings": ["The first layer's atoms have moved sideways against one another by 0.9 Å in rms, so that layer has turned or rearranged under the rest of the film, and the results are for that structure. In PET-MAD this placing takes 1.86 J/m² to part, against a median of 2.16 for all 16.", "Relaxed from where they part, the two sides would give 2.64 J/m². The work to part is less, since a side lies lower when it's relaxed as it was first made."]}, "run_times": ["search of a film's placings with PET-MAD (176 atoms): 242 s on 16 vCPUs (AMD EPYC).", "r²SCAN+rVV10 relaxation of a slab, 6 runs (36 to 176 atoms): 58 to 1,750 s each on 16 vCPUs (AMD EPYC, Intel Xeon).", "r²SCAN+rVV10 levels of a slab (176 atoms): 136 s on 16 vCPUs (AMD EPYC)."]}